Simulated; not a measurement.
{"formula": "Fr2NaPuI6", "space_group": "Fm-3m", "property": "relaxed structure and formation energy", "method": {"name": "r²SCAN+rVV10", "program": "dft", "known_error": "On compounds of Pa to Cm in our tests, with or without rVV10, it missed over 50 measured formation enthalpies by 0.07 to 0.08 eV per atom and 147 volumes by 2.2% on average."}, "notes": ["DFT took every step of the relaxation. No distortion of lower symmetry was looked for, except any that an order of spins or orbitals brings, so the crystal may be unstable against one.", "The values with spin–orbit coupling rest on a further run, with no atom moved and the spins started along c. All the others leave it out. With Pa to Cm we haven't tested the coupling's effect on the formation energy against measurement, and it can differ much between functionals and between programs.", "The hull is built from a list of measured and predicted phases of these elements, in the same method. Most of those were relaxed by a learned potential and then loosely by DFT, which in a few left the potential's cell as it was.", "The density takes Pu's mass number as 244.", "Our list of phases has no other structure of this formula, so none was compared.", "Nearly all the compounds of Fr from which the hull is built are copies of like elements' compounds, so a missing competing phase is likelier than usual.", "A partly filled 5f shell has several states in r²SCAN, and a calculation can end in one that is up to 0.1 eV per atom above the lowest, with another gap and another ranking of the magnetic orders.", "The moments on plutonium are the spins alone, without the orbital moment, which opposes the spin and is usually as large or larger. The real moments on plutonium, and their order, may be quite different, or they may vanish. With five 5f electrons plutonium's real moment is about 1 μB at most, and with six it is zero, so a larger spin here doesn't mean a larger real moment.", "Francium and plutonium have no stable isotopes, so this crystal is radioactive.", "Its gap is called direct or indirect in the zone of the magnetic cell, which is twice as large as the crystal's primitive cell and folds its bands. r²SCAN puts the filled 5f levels of plutonium too high and the empty ones too low, so the real gap may be much wider than r²SCAN's, as it was by 1.5 to 2 eV in our tests of three dioxides.", "With spin–orbit coupling a gap in r²SCAN+rVV10 is usually too narrow, so it needn't be nearer the real one than the gap without.", "r²SCAN+rVV10 can choose the wrong magnetic order, or give one to a crystal that really has none."], "caution": "Some of these results are doubtful; see the notes after them.", "structure": {"cell": {"a": 12.252}, "sites": [["Fr", "8c", 0.25, 0.25, 0.25], ["Na", "4a", 0, 0, 0], ["Pu", "4b", 0.5, 0.5, 0.5], ["I", "24e", 0.2502, 0, 0]], "relaxed_in": "r²SCAN+rVV10", "before_relaxation": {"source": "a guess, made by putting other elements into another crystal's structure, with its cell estimated from like compounds, by learned potentials and a fit to DFT's volumes", "space_group": "Fm-3m", "cell": {"a": 12.42}, "sites": [["Fr", "8c", 0.25, 0.25, 0.25], ["Na", "4a", 0, 0, 0], ["Pu", "4b", 0.5, 0.5, 0.5], ["I", "24e", 0.2499, 0, 0]]}}, "values": {"formation_energy_eV_per_atom": -1.583, "energy_above_hull_meV_per_atom": 0, "band_gap_eV": 1.07, "gap_is_direct": true, "least_direct_gap_eV": 1.07, "density_g_per_cm3": 5.33, "volume_Å3_per_atom": 45.97, "magnetic_order": "antiferromagnetic", "kind_of_order_is_decided_in_this_method": false, "net_moment_μB_per_formula_unit": 0.0, "formation_energy_with_spin_orbit_eV_per_atom": -1.559, "band_gap_with_spin_orbit_eV": 0.8, "dimensions_of_bonding": 3, "is_polar": false, "nearest_neighbours_Å": {"Pu–I": 3.06, "Na–I": 3.07, "Fr–I": 4.33}, "neighbours": {"Fr": "12 I at 4.33 Å [FrI₁₂ cuboctahedron]", "Na": "6 I at 3.07 Å [NaI₆ octahedron]", "Pu": "6 I at 3.06 Å [PuI₆ octahedron]", "I": "1 Pu at 3.06 Å, 1 Na at 3.07 Å and 4 Fr at 4.33 Å"}, "lowest_mixture_of_other_formulas": [{"formula": "Fr2PuI5", "space_group": "Pnma", "share_of_atoms": 0.8, "formation_energy_eV_per_atom": -1.608, "structure_is_by_analogy": true}, {"formula": "NaI", "space_group": "Fm-3m", "share_of_atoms": 0.2, "formation_energy_eV_per_atom": -1.472, "structure_is_from": "the Materials Project"}], "energy_above_that_mixture_meV_per_atom": -2}, "notes_on_the_results": {"notes": ["Through its 6 I, Na shares corners with 6 Pu. Through its 6 I, Pu shares corners with 6 Na. That count leaves out Fr.", "The formation energy is relative to bcc Fr (a calculated form, as the solid has never been made), bcc Na, distorted δ-Pu (not its usual form, antiferromagnetic in r²SCAN+rVV10, unlike the real metal) and solid I₂.", "The relaxed crystal is itself among the listed phases, one built by analogy with a form of Cs₂NaCeI₆.", "The magnetic order is undecided, since the states that were compared may fill their orbitals differently.", "Its band edges weren't searched for again with spin–orbit coupling, so its gap with that may be too wide."]}, "run_times": {"relaxation_and_ground_state": ["r²SCAN+rVV10 single point, 8 runs (10 atoms, spin-polarised): from 92 s to 2.5 min (both of those: 4×4×4 k-mesh, light settings) on 4 vCPUs (Intel Xeon), summing to 14 min.", "r²SCAN+rVV10 single point, 7 runs (spin-polarised): from 58 s (20 atoms, 32 k-points, light settings) to 7.7 min (20 atoms, 64 k-points) on 16 vCPUs (Intel Xeon), summing to 21 min.", "r²SCAN+rVV10 relaxation, 6 runs (spin-polarised): from 2.8 min (10 atoms, 50 k-points, 7 steps) to 18 min (20 atoms, 15 k-points, 8 steps) on 16 vCPUs (Intel Xeon), summing to 52 min.", "r²SCAN+rVV10 single point with band energies, 3 runs (20 atoms, spin-polarised): from 5.2 min (9 k-points, bands at 9 k-points) to 11 min (64 k-points, bands at 35 k-points) on 16 vCPUs (Intel Xeon), summing to 26 min.", "r²SCAN+rVV10+SOC single point with band energies, 2 runs (20 atoms, 9 k-points, bands at 9 k-points): 50 min to 2.0 h each on 16 vCPUs (Intel Xeon).", "Together these used 72 vCPU-hours."]}}